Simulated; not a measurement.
{"formula": "VO3", "space_group": "C2/m", "property": "pair of antisites", "of": {"defect": "O and V on each other's sites", "ends_as": "another defect, in which an exchanged atom lies far from the site that it was given", "charge": 0}, "method": {"name": "r²SCAN+rVV10 supercell, relaxed in a fixed cell", "program": "dft", "known_error": "It wasn't checked against measurement; in our tests larger cells changed it by up to 0.52 eV, and may change it by more where the two atoms aren't neighbours or leave their sites."}, "notes": ["Two nearby atoms of unlike elements, from among O and V, were exchanged in an antiferromagnetic supercell of 96 atoms that repeats every 10.7 Å, and all atoms were relaxed in the fixed cell.", "Only the neutral defect was calculated, though in a crystal with a gap a charged one may cost less.", "An element's sites are numbered in the order in which the structure lists them.", "The remaining notes are on the crystal's structure and ground state.", "Where the moments lie on non-metals, the gap in r²SCAN+rVV10 can be far narrower than a hybrid functional's.", "r²SCAN+rVV10 can choose the wrong magnetic order, or give one to a crystal that really has none."], "caution": "Some of these results are doubtful; see the notes after them.", "structure": {"cell": {"a": 11.617, "b": 3.59, "c": 10.472, "beta": 94.16}, "sites": [["V", "4i", 0.0751, 0, 0.1486], ["V", "4i", 0.2161, 0, 0.8491], ["O", "4i", 0.0728, 0, 0.2972], ["O", "4i", 0.0744, 0, 0.9096], ["O", "4i", 0.1948, 0, 0.7008], ["O", "4i", 0.2468, 0, 0.1103], ["O", "4i", 0.3879, 0, 0.8819], ["O", "4i", 0.4518, 0, 0.4746]], "relaxed_in": "r²SCAN+rVV10", "starting_structure": "a calculated one from the Alexandria database"}, "values": {"energy_to_exchange_two_nearby_atoms_eV": 1.97}, "ground_state": {"method": "r²SCAN+rVV10", "program": "dft", "energy_above_hull_meV_per_atom": 48, "magnetic_order": "antiferromagnetic"}, "notes_on_the_results": {"notes": ["Those differ slightly, which adds to the error of any difference between the runs, and can by itself fail a check.", "The cheapest pair that stays exchanged is O6–V2 (5.32 Å), whose exchange takes 1.97 eV.", "The exchanged V ends 1.5 Å and the exchanged O ends 2.0 Å from the site that it was given, so the energy is that of what the swap turns into, and not of a plain pair of antisites. The distances that shorten by 0.4 Å or more, to under 3.6 Å, are 2 O–V from 3.00 to 1.86 Å, 2 O–V from 3.01 to 1.97 Å, 3 V–V from 4.19 to 3.22 Å, 1 V–V from 4.20 to 3.32 Å, 1 O–V from 4.29 to 3.14 Å, 2 O–V from 4.40 to 3.30 Å and 23 more, which may include new bonds. In all, 5 O and 1 V move by 0.6 to 2.0 Å.", "The exchanged atoms' moments: O +0.6 μB, against +0.6 on its own site. Each is counted in a sphere whose size follows the atom's shortest bond, so part of a change can come from that. The crystal's gap in r²SCAN+rVV10 is 0.46 eV, and the swap leaves 2.0 empty states in it, about 0.3 eV above the valence band. Its filled levels lie up to about 0.1 eV above the valence band.", "A learned potential (PET-OMat) finds the crystal itself ready to distort, which may be its own error, so DFT started from the undistorted crystal. Other minima weren't looked for, and one may be lower. Also relaxed: O6–V1 (4.20 Å), 0.12 eV higher; O5–V2 (4.11 Å), 2.85 eV higher; O1–V2 (5.07 Å), 3.16 eV higher; O3–V1 (4.99 Å), 3.27 eV higher; O5–V1 (3.86 Å), 3.69 eV higher; O1–V2 (5.09 Å), 4.07 eV higher; O1–V1 (3.91 Å), 4.48 eV higher; O3–V2 (3.91 Å), 5.60 eV higher; O4–V1 (4.46 Å), 6.59 eV higher; O3–V1 (5.09 Å), 6.68 eV higher; O4–V1 (3.96 Å), 6.88 eV higher. O6–V2 (4.19 Å), O3–V2 (1.56 Å), O1–V1 (1.56 Å), O4–V2 (1.89 Å), O5–V1 (1.88 Å), O5–V2 (2.00 Å), O4–V1 (2.06 Å), O2–V2 (1.81 Å), O6–V1 (4.37 Å), O1–V2 (3.48 Å), O3–V1 (3.61 Å), O2–V1 (1.80 Å), O1–V2 (3.59 Å), O3–V1 (3.50 Å), O6–V2 (5.13 Å), O2–V1 (2.50 Å), O6–V2 (4.94 Å), O4–V2 (2.73 Å), O2–V2 (3.83 Å), O2–V2 (4.02 Å), O4–V1 (4.21 Å), O5–V2 (3.62 Å), O2–V2 (4.36 Å) and O4–V1 (4.14 Å) don't count, since on relaxing one of the two atoms goes back to its own site, or to another site of its element, or a like atom takes the site that it left. The relaxation kept any symmetry that the pair has, which may be all that stops its atoms from going back.", "The remaining notes are on the crystal's structure and ground state.", "Learned potentials relaxed some other structures of this formula and put them higher, and DFT didn't calculate them, so one may still be lower."]}, "run_times": {"this_property": ["The learned potential PET-OMat, relaxations of a supercell with an antisite pair, 2 runs (96 atoms): 2.0 min (15 defect positions) and 6.1 min (21 defect positions) on 16 vCPUs (AMD EPYC).", "r²SCAN+rVV10 relaxation in a fixed cell, 47 runs (96 atoms, 12 k-points, spin-polarised): from 4.5 min (6 steps) to 60 min (60 steps) on 16 vCPUs, summing to 21 h.", "r²SCAN+rVV10 single point, 66 runs (spin-polarised): from 44 s (32 atoms, 36 k-points) to 6.6 min (96 atoms, 36 k-points) on 16 vCPUs, summing to 3.3 h.", "r²SCAN+rVV10 single point, 6 runs (96 atoms, 12 k-points, spin-polarised): 13 to 27 min each on 16 vCPUs (Intel Xeon), summing to 1.7 h.", "r²SCAN+rVV10 single point (96 atoms, 12 k-points, spin-polarised): 38 min on 32 vCPUs (Intel Xeon).", "r²SCAN+rVV10 single point, with its SCF unconverged (96 atoms, 12 k-points, spin-polarised): 43 min on 16 vCPUs (Intel Xeon).", "Together these used 457 vCPU-hours.", "Its runs, timed or not, include those on the perfect crystal."]}}